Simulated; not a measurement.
{"material": "amorphous SiO₂/largely crystalline HfO₂ with an oxide layer of 50% Be and 50% P", "family": "dipole layers between amorphous silica and largely crystalline hafnia", "design": {"dopant": "Be", "codopant": "P", "share": 50}, "added_cations_1e14_per_cm2": {"Be": 3.63, "P": 3.63}, "method": "Learned potentials made this structure. NEP89 quenched the two films, and PET-MAD relaxed them, and then, with every mass set to 25 u, melted the middle of the stack at 5000 K, held it at 3200 K for 4.5 ps, cooled it to 1400 K in 9 ps and then to 100 K, and relaxed it. r²SCAN at 500 eV (PAW, Γ point, dipole correction) then relaxed it for up to 12 steps, towards 0.12 eV/Å. Atoms tagged 0 stayed where the potentials put them, and those tagged 2 moved as one body. The undoped stacks' and crystalline oxides' values were calculated beforehand in the DFT code, with the same PAW files. A threshold shift is the vacuum step of a blank, which is the same stack with a layer of HfO₂, less this stack's. In trials with P alone, no chain of bonds joined the silica to the hafnia in 3 of 16 cells. The shift of such a cell is that of two separate faces with the oxide between them, and not of a bonded gate stack.", "check_against_measurements": "This method missed its check: for six elements, differences between mean shifts were 0.32 V off, where 0.25 was allowed and predicting no change gives 0.44. That supports a large change's direction, and not its size. The other quantities are unchecked. No measured shift was compared for Be. No measured shift was compared for P.", "limits": "There is no silicon channel, gate metal or fixed charge, and the layer was put at the interface by hand. The potentials have no explicit long-range electrostatics. PET-MAD's energies favour large dipoles more than r²SCAN's do, so it probably exaggerates differences between layers. The slab's free faces can set its gap. The melt's height is fixed by an assumed volume for each oxide, which the added thickness mostly repeats.", "note": "This is one small glass. Its step scatters from glass to glass by 0.6 to 1.2 V, depending on the layer, so only the mean of many is a prediction. A state's shares are as the DFT code divides it among the atoms, and another division would give other shares.", "zero_of_the_shifts": "The blank only adds HfO₂ to HfO₂, which should shift nothing, yet its vacuum step lies 0.26 ± 0.05 V from that of the stack with no layer, for an unknown cause. So the zero of these shifts is unsure by about that much, and those from the blank were mostly more negative than the measured ones. This layer's mean shift is negative from the blank and positive from the stack with no layer, so the calculation doesn't show which way it moves a threshold.", "threshold_shift_of_all_cells_V": {"mean": -0.254, "standard_error": 0.106, "cells": 126, "mean_from_the_stack_with_no_layer": 0.026}, "r2SCAN": {"vacuum_step_hafnia_less_silica_eV": -0.751, "slab_gap_eV": 4.099, "highest_filled_state_shares": {"O": 0.94, "Si": 0.0, "Hf": 0.04, "Be": 0.01, "P": 0.0}, "lowest_empty_state_shares": {"O": 0.4, "Si": 0.0, "Hf": 0.59, "Be": 0.0, "P": 0.0}, "threshold_shift_V": -0.539, "largest_force_left_eV_per_angstrom": 0.069, "dopants": {"Be": {"effective_coordination_number": 3.32, "oxygen_bond_angstrom": 1.589, "share_of_its_oxygens_on_Si": 0.08, "share_of_its_oxygens_on_Hf": 0.54}, "P": {"effective_coordination_number": 3.95, "oxygen_bond_angstrom": 1.537, "share_of_its_oxygens_on_Si": 0.0, "share_of_its_oxygens_on_Hf": 0.69}}, "Si_O_Si_bridges": 48, "oxygens_on_one_Si": 0, "O_O_bonds": 0}, "structure_from_the_learned_potentials": {"cell_angstrom": [10.5, 10.5, 29.0], "elements": "O O O Si O Si Si Si Si O O O Si O O Si O O Si O Si O O Si O Si O Si O Si O O O O O Si O O Si O Si O O O O O O Si O O O O O O O Si O Si Si Si Si O Si O O O O O Si O O O O Hf O Hf Hf O O O O O O O O O Hf Hf O O O Hf O Hf O O O O Hf O Hf O O O Hf O Hf Hf O O O O Hf Hf Hf O Hf Hf O Hf O O O Hf Hf Hf O O O Hf O Hf O O O O O O O O Hf O O O Be O O P O Be O O O Be P O O P O Be P O O O O O", "tags": "1010011110010111110000110000100011111101010100100001000111101011010101002212212212222111212111222221221121112122122111121111221212211121211112221111111111111111111111", "positions_angstrom": [[2.925, 5.31, 10.134], [8.64, 5.703, 7.556], [2.191, 9.794, 9.197], [5.654, 4.928, 6.746], [6.681, 10.021, 8.856], [5.952, 0.939, 9.116], [0.611, 4.236, 11.856], [2.593, 6.327, 11.379], [1.644, 4.827, 9.234], [6.353, 4.644, 8.192], [8.553, 8.902, 7.438], [0.976, 2.736, 12.308], [1.719, 0.686, 8.537], [8.233, 1.009, 11.957], [7.86, 6.239, 11.906], [9.247, 10.35, 11.418], [4.604, 0.676, 9.992], [0.281, 0.25, 11.761], [2.967, 1.622, 5.968], [2.766, 3.223, 5.657], [8.082, 9.222, 8.935], [2.188, 3.916, 8.026], [7.915, 7.862, 9.813], [1.372, 1.422, 11.44], [8.873, 7.211, 5.409], [7.969, 4.474, 8.403], [9.904, 9.843, 5.397], [2.728, 4.519, 6.61], [9.615, 4.506, 12.352], [0.227, 0.651, 5.938], [0.451, 7.987, 6.778], [4.494, 1.259, 5.474], [7.228, 3.536, 12.107], [9.109, 10.156, 9.804], [8.337, 4.529, 9.955], [2.8, 8.327, 9.392], [1.393, 1.622, 9.822], [6.266, 8.19, 11.838], [8.563, 2.838, 6.015], [2.889, 1.208, 11.95], [8.208, 5.837, 5.985], [6.841, 1.961, 10.012], [2.876, 1.287, 7.562], [5.584, 1.441, 12.275], [8.455, 3.114, 7.629], [5.592, 3.574, 5.881], [1.586, 5.464, 12.329], [9.53, 8.482, 6.224], [0.432, 0.506, 7.553], [6.58, 5.996, 5.938], [1.726, 0.815, 5.276], [1.936, 7.626, 10.614], [4.114, 5.325, 6.872], [0.811, 6.047, 8.564], [7.326, 1.817, 5.6], [7.756, 7.773, 11.431], [4.224, 9.607, 12.172], [4.338, 0.613, 11.608], [4.699, 8.209, 11.528], [1.43, 6.865, 7.312], [6.98, 1.992, 11.631], [1.761, 5.754, 6.161], [8.23, 4.707, 11.556], [0.593, 4.16, 10.237], [8.563, 4.352, 5.329], [3.65, 3.384, 17.059], [5.712, 1.647, 7.713], [4.341, 8.266, 9.929], [5.797, 2.002, 6.142], [8.815, 8.882, 12.088], [2.737, 7.598, 7.943], [9.898, 2.016, 5.634], [8.182, 3.042, 21.911], [9.656, 10.041, 23.296], [0.776, 8.757, 14.336], [9.658, 3.041, 23.296], [1.819, 8.291, 22.192], [6.957, 9.174, 19.791], [0.452, 4.789, 23.663], [2.932, 6.541, 21.908], [9.487, 0.366, 14.378], [5.653, 6.543, 21.714], [8.511, 1.292, 23.724], [3.26, 4.791, 23.722], [8.18, 6.544, 21.912], [1.297, 8.25, 20.121], [5.925, 3.031, 19.58], [0.569, 1.013, 17.929], [0.451, 8.292, 23.666], [7.036, 4.699, 20.141], [5.652, 10.041, 21.715], [5.135, 10.019, 19.618], [1.642, 4.586, 20.066], [4.454, 6.482, 19.621], [0.405, 3.04, 21.708], [5.7, 1.291, 23.671], [2.934, 3.041, 21.907], [8.511, 8.293, 23.724], [4.406, 3.04, 23.298], [0.877, 9.678, 16.638], [7.069, 1.292, 22.2], [3.259, 1.292, 23.721], [4.198, 8.406, 20.068], [5.411, 4.449, 15.566], [7.071, 4.792, 22.198], [9.24, 0.865, 16.833], [7.873, 5.92, 18.676], [8.072, 0.057, 18.809], [0.403, 10.04, 21.709], [9.334, 7.322, 18.914], [0.403, 6.542, 21.709], [8.512, 4.794, 23.723], [10.364, 3.249, 19.78], [7.067, 8.293, 22.201], [1.821, 4.79, 22.192], [4.374, 1.601, 19.496], [9.88, 8.303, 17.202], [2.888, 1.686, 15.7], [10.142, 9.824, 18.871], [4.403, 10.041, 23.299], [9.375, 1.661, 19.227], [7.993, 9.013, 17.451], [0.733, 6.786, 17.28], [7.292, 3.943, 16.1], [1.82, 1.292, 22.192], [9.656, 6.542, 23.295], [0.895, 3.062, 18.082], [5.7, 4.79, 23.668], [2.803, 6.51, 18.506], [4.404, 6.54, 23.298], [5.655, 3.04, 21.714], [0.801, 6.417, 19.312], [6.542, 0.731, 17.6], [6.907, 1.282, 20.111], [3.258, 8.291, 23.72], [1.539, 1.527, 19.988], [0.451, 1.292, 23.663], [4.818, 1.098, 15.847], [8.135, 5.546, 16.72], [9.624, 4.981, 19.369], [2.855, 2.891, 19.002], [2.931, 10.042, 21.908], [8.18, 10.042, 21.911], [5.699, 8.291, 23.673], [7.644, 9.0, 15.966], [2.571, 10.377, 14.892], [6.919, 3.423, 17.864], [3.879, 4.341, 15.827], [8.936, 8.441, 15.321], [2.399, 6.762, 16.906], [3.918, 6.899, 12.132], [4.307, 4.294, 19.566], [3.27, 3.449, 14.708], [0.391, 9.457, 20.185], [9.62, 1.441, 15.439], [4.7, 9.678, 17.569], [2.65, 8.076, 15.952], [1.788, 9.167, 15.408], [8.695, 2.66, 15.205], [9.809, 9.291, 14.392], [5.571, 10.498, 16.617], [0.619, 1.82, 15.681], [3.196, 5.648, 16.007], [2.536, 1.181, 17.563], [6.016, 6.632, 18.519], [6.333, 9.67, 15.576]]}, "structure_after_r2SCAN": {"cell_angstrom": [10.5, 10.5, 29.0], "elements": "O O O Si O Si Si Si Si O O O Si O O Si O O Si O Si O O Si O Si O Si O Si O O O O O Si O O Si O Si O O O O O O Si O O O O O O O Si O Si Si Si Si O Si O O O O O Si O O O O Hf O Hf Hf O O O O O O O O O Hf Hf O O O Hf O Hf O O O O Hf O Hf O O O Hf O Hf Hf O O O O Hf Hf Hf O Hf Hf O Hf O O O Hf Hf Hf O O O Hf O Hf O O O O O O O O Hf O O O Be O O P O Be O O O Be P O O P O Be P O O O O O", "tags": "1010011110010111110000110000100011111101010100100001000111101011010101002212212212222111212111222221221121112122122111121111221212211121211112221111111111111111111111", "positions_angstrom": [[2.946, 5.322, 10.113], [8.64, 5.703, 7.556], [2.179, 9.789, 9.192], [5.654, 4.928, 6.746], [6.681, 10.021, 8.856], [5.943, 0.937, 9.116], [0.627, 4.235, 11.858], [2.623, 6.317, 11.38], [1.656, 4.834, 9.235], [6.353, 4.644, 8.192], [8.553, 8.902, 7.438], [0.928, 2.712, 12.269], [1.719, 0.686, 8.537], [8.2, 0.941, 11.901], [7.771, 6.18, 11.864], [9.259, 10.297, 11.455], [4.597, 0.675, 9.993], [0.292, 0.214, 11.752], [2.967, 1.622, 5.968], [2.766, 3.223, 5.657], [8.082, 9.222, 8.935], [2.188, 3.916, 8.026], [7.907, 7.831, 9.773], [1.356, 1.405, 11.425], [8.873, 7.211, 5.409], [7.969, 4.474, 8.403], [9.904, 9.843, 5.397], [2.728, 4.519, 6.61], [9.635, 4.555, 12.338], [0.227, 0.651, 5.938], [0.451, 7.987, 6.778], [4.494, 1.259, 5.474], [7.271, 3.484, 12.123], [9.121, 10.095, 9.836], [8.352, 4.491, 9.95], [2.802, 8.326, 9.394], [1.388, 1.622, 9.812], [6.289, 8.23, 11.786], [8.563, 2.838, 6.015], [2.863, 1.166, 11.95], [8.208, 5.837, 5.985], [6.826, 1.971, 10.0], [2.876, 1.287, 7.562], [5.576, 1.446, 12.271], [8.455, 3.114, 7.629], [5.592, 3.574, 5.881], [1.638, 5.432, 12.325], [9.53, 8.482, 6.224], [0.432, 0.506, 7.553], [6.58, 5.996, 5.938], [1.726, 0.815, 5.276], [1.955, 7.617, 10.619], [4.114, 5.325, 6.872], [0.811, 6.047, 8.564], [7.326, 1.817, 5.6], [7.739, 7.706, 11.38], [4.235, 9.605, 12.169], [4.332, 0.611, 11.608], [4.712, 8.218, 11.516], [1.43, 6.865, 7.312], [6.979, 1.959, 11.614], [1.761, 5.754, 6.161], [8.242, 4.672, 11.551], [0.612, 4.169, 10.238], [8.563, 4.352, 5.329], [3.214, 2.798, 16.681], [5.712, 1.647, 7.713], [4.344, 8.284, 9.918], [5.797, 2.002, 6.142], [8.868, 8.753, 12.069], [2.737, 7.598, 7.943], [9.898, 2.016, 5.634], [7.722, 2.379, 21.503], [9.195, 9.378, 22.888], [0.425, 8.127, 13.954], [9.197, 2.378, 22.888], [1.358, 7.628, 21.785], [6.504, 8.598, 19.293], [-0.009, 4.126, 23.256], [2.471, 5.878, 21.5], [9.193, -0.208, 14.025], [5.192, 5.88, 21.306], [8.05, 0.629, 23.316], [2.799, 4.128, 23.314], [7.72, 5.881, 21.504], [0.812, 7.579, 19.711], [5.522, 2.409, 19.156], [0.232, 0.299, 17.624], [-0.01, 7.629, 23.258], [6.583, 4.056, 19.763], [5.191, 9.378, 21.307], [4.675, 9.387, 19.215], [1.193, 3.921, 19.654], [4.03, 5.829, 19.23], [-0.056, 2.377, 21.3], [5.239, 0.628, 23.263], [2.473, 2.378, 21.5], [8.05, 7.63, 23.317], [3.945, 2.377, 22.89], [0.465, 9.043, 16.256], [6.608, 0.629, 21.792], [2.798, 0.629, 23.313], [3.75, 7.764, 19.622], [5.025, 3.838, 15.223], [6.61, 4.129, 21.79], [8.986, 0.355, 16.46], [7.404, 5.171, 18.182], [7.648, -0.522, 18.342], [-0.058, 9.377, 21.301], [8.848, 6.627, 18.37], [-0.058, 5.879, 21.301], [8.051, 4.131, 23.316], [9.922, 2.603, 19.366], [6.606, 7.63, 21.793], [1.36, 4.126, 21.785], [3.96, 0.987, 19.081], [9.419, 7.642, 16.709], [2.471, 1.112, 15.304], [9.679, 9.138, 18.471], [3.942, 9.378, 22.891], [8.962, 0.986, 18.895], [7.592, 8.5, 16.938], [0.34, 6.176, 16.838], [6.925, 3.336, 15.656], [1.359, 0.629, 21.784], [9.196, 5.879, 22.888], [0.471, 2.368, 17.693], [5.24, 4.128, 23.26], [2.363, 5.852, 18.126], [3.943, 5.877, 22.89], [5.194, 2.377, 21.306], [0.345, 5.766, 18.858], [6.311, 0.374, 16.989], [6.454, 0.648, 19.679], [2.798, 7.628, 23.312], [1.132, 0.842, 19.593], [-0.01, 0.629, 23.256], [4.442, 0.612, 15.374], [7.722, 4.979, 16.17], [9.174, 4.321, 18.934], [2.437, 2.266, 18.617], [2.47, 9.378, 21.501], [7.719, 9.379, 21.504], [5.238, 7.628, 23.265], [7.26, 8.469, 15.451], [2.191, 9.772, 14.542], [6.636, 3.013, 17.506], [3.49, 3.752, 15.455], [8.519, 7.841, 14.808], [1.999, 6.157, 16.52], [3.96, 6.891, 12.108], [3.89, 3.658, 19.17], [2.902, 2.884, 14.322], [-0.114, 8.766, 19.794], [9.333, 0.899, 15.052], [4.49, 9.244, 17.134], [2.29, 7.487, 15.602], [1.407, 8.556, 15.042], [8.367, 2.082, 14.799], [9.426, 8.673, 13.856], [5.289, 10.071, 16.121], [0.318, 1.316, 15.176], [2.825, 5.067, 15.625], [2.165, 0.554, 17.166], [5.581, 5.965, 18.116], [5.998, 9.227, 15.053]]}, "run_times": ["melt and quench of 2 cells with the learned potential PET-MAD, 64 runs (166 atoms): 2,256 to 5,092 s each on 4 vCPUs (AMD EPYC, Intel Xeon).", "r²SCAN relaxation, 126 runs (166 atoms): 120 to 810 s each on 16 vCPUs (AMD EPYC, Intel Xeon).", "HSE06 single point, 4 runs (166 atoms): 592 to 668 s each on 16 vCPUs (AMD EPYC, Intel Xeon)."]}